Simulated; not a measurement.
{"formula": "ScTiAs2", "space_group": "R-3m", "property": "orbital make-up of the electronic states", "method": {"name": "r²SCAN, with Löwdin's projections of the states", "program": "our DFT code", "known_error": "In our tests on 61 crystals, our DFT code and VASP agreed within 0.05 eV on a centre and 1 point on a share nine times in ten, but another choice of orbitals often changes a share by 10 to 60% of itself, and typically moves a centre by 0.1 eV, or by 0.3 for an early metal's d and 0.7 for a metal's p."}, "notes": ["Our DFT code projects the states on free atoms' orbitals, made orthogonal by Löwdin's method, and our own script averages over energy, so counts and shares are approximate.", "A shell's centre is the mean energy of the middle 80% of its filled states, over all its element's atoms, and its marks are the means around their 10% and 90% points. Its count includes its share of the bonds, so a formally empty shell has one too.", "Energies are from the Fermi level, and states are counted down to −17 eV. A shell may have gaps between its marks, so its centre is a mean and needn't be a level. Weight in a distant band can pull a mark far out, and the centre too.", "Densities of states are of both spins, and are converged to about 5%, except beside narrow peaks and in dips. Those at the Fermi level are averaged over about 0.1 eV, so beside a steep edge they take in its tail.", "The rest of the states lies in shells that aren't named, such as most elements' outer s, or in no orbital, as between the atoms. Most metals' empty p shells aren't projected on, so their neighbours' counts and shares take in part of that weight.", "The d shell of Sc is wide enough to take in part of the neighbours' states, so its weight in the filled states and at the Fermi level can be too high."], "caution": "The crystal's structure or ground state is in some doubt; see the notes after the results.", "structure": {"cell": {"a": 3.748, "c": 18.531}, "sites": [["Sc", "3a", 0, 0, 0], ["Ti", "3b", 0, 0, 0.5], ["As", "6c", 0, 0, 0.2458]], "relaxed_in": "r²SCAN", "starting_structure": "a calculated one from the Alexandria database"}, "values": {"filled_shells": {"Sc 3d": {"electrons_per_atom": 1.9, "centre_eV": -3.02, "lower_mark_eV": null, "upper_mark_eV": -0.9}, "Ti 3d": {"electrons_per_atom": 2.8, "centre_eV": -2.6, "lower_mark_eV": -6.3, "upper_mark_eV": -0.2}, "As 4s": {"electrons_per_atom": 1.6, "centre_eV": -11.48, "lower_mark_eV": -12.3, "upper_mark_eV": -10.3}, "As 4p": {"electrons_per_atom": 4.0, "centre_eV": -3.48, "lower_mark_eV": -5.1, "upper_mark_eV": -1.9}}, "states_at_the_fermi_level_per_eV_per_atom": 0.48, "mean_states_per_eV_per_atom_in_ranges_from_the_fermi_level": {"−1.5 to 0 eV": 0.23, "−0.3 to 0 eV": 0.46, "0 to 0.3 eV": 0.49, "0 to 1.5 eV": 1.0}, "shares_at_the_fermi_level_percent": {"Ti 3d": 69, "Sc 3d": 16, "As 4p": 10, "As 4s": 1, "the rest": 4}, "states_at_the_fermi_level_per_eV_per_atom_of_its_element": {"Sc 3d": 0.31, "Ti 3d": 1.32, "As 4s": 0.005, "As 4p": 0.098}}, "ground_state": {"method": "r²SCAN", "program": "our DFT code", "energy_above_hull_meV_per_atom": 51, "magnetic_order": "ferromagnetic", "kind_of_order_is_decided_in_this_method": false}, "notes_on_the_results": {"notes": ["Part of Sc 3d lies far down, among the s bands, which pull its lower mark down to −8.1 eV, so that isn't given as a value.", "Within 1.5 eV of the Fermi level the density of states, per eV and atom and averaged over about 0.1 eV, is highest (1.58) at +1.35 eV. Within 1.5 eV of the Fermi level it is lowest (0.14) at −1.05 eV.", "The remaining notes are on the crystal's structure and ground state.", "The magnetic order is undecided, since the lowest states are too close to rank with confidence. DFT often gives a metal weak moments that the real one lacks, so this one's may not be real."]}, "run_times": {"this_property": ["Our DFT code, r²SCAN single point with density of states (4 atoms, 11×11×11 k-mesh, 21×21×21 k-mesh for the density of states, spin-polarised): 32 s on 16 vCPUs (AMD EPYC)."]}}